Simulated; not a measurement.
{"formula": "HfNiCu", "space_group": "Cmcm", "property": "optical response and colour of a metal", "method": {"name": "r²SCAN", "program": "dft", "known_error": "In our tests on 21 metals, its reflectance near 633 nm missed the measured one by 4 percentage points in the median, but by 19 to 28 in copper, TiN and AuAl₂, and in an earlier test by 38 in VN."}, "notes": ["The spectrum is that of independent particles, without local fields or spin–orbit coupling. The free electrons' damping isn't calculated, but taken as 0.1 eV. The transitions between bands are smeared by 0.1 eV, and their lifetimes, which would smooth peaks and dips, are left out.", "A reflectance is a flat surface's at normal incidence, and the colour is that of its mirror reflection in daylight. They and ε are means over polarisations. The film is free-standing and has that mean ε, and the sunlight is AM1.5G. The sphere is far smaller than the wavelength, and a value for a range is a mean over photon energy.", "r²SCAN puts the filled d bands of Cu too high, so any transitions from them begin too low, in a true metal by some tenths of an eV.", "The lowest plasmon is taken as the first energy at which ε₁ rises through zero with an ε₂ under 2, or under 5 if that zero is sharp. The strongest peak of energy loss can lie far higher. Over 8 eV ε₁ often grazes zero, so the plasmon can be many eV wide, and another zero could have counted. Its energy hasn't been tested against measurement."], "structure": {"cell": {"a": 3.991, "b": 8.714, "c": 4.961}, "sites": [["Hf", "4c", 0, 0.2963, 0.25], ["Ni", "4c", 0, 0.5984, 0.25], ["Cu", "4a", 0, 0, 0]], "relaxed_in": "r²SCAN", "starting_structure": "a guess, made by putting other elements into another crystal's structure, and relaxing or resizing it with learned potentials"}, "values": {"unscreened_plasma_energy_of_free_electrons_eV": 4.79, "least_unscreened_plasma_energy_over_polarisations_eV": 4.12, "polarisation_of_plasmon_and_onset": "along a", "lowest_plasmon_eV": 15.32, "interband_onset_eV": null, "reflectance_percent": {"450 nm": 54, "550 nm": 52, "633 nm": 51, "650 nm": 52}, "permittivity_at_633_nm": {"ε1": -1.5, "ε2": 16}, "interband_ε2": {"0.5 eV": 51, "0.75 eV": 43, "1 eV": 34, "1.25 eV": 34, "1.5 eV": 26, "2 eV": 16, "3 eV": 12, "5 eV": 7.6}, "plasmonic_quality_−ε1/ε2_at_633_nm": 0.09, "colour_CIELAB": {"L*": 77, "a*": 0, "b*": -1, "C*": 1}, "sunlight_absorbed_by_an_opaque_piece_percent": 39, "daylight_through_a_10_nm_film_percent": 25, "width_of_hyperbolic_range_eV": 0.0, "absorption_of_a_small_sphere_in_water_um2_per_um3": {"400 to 700 nm": 16, "700 to 1350 nm": 5.5}, "mean_interband_ε2_from_800_to_2500_nm": 37}, "ground_state": {"method": "r²SCAN", "program": "dft", "energy_above_hull_meV_per_atom": 0, "magnetic_order": "none"}, "notes_on_the_results": {"notes": ["The free electrons' plasma energy is 4.79 eV (5.6 along a, 4.1 along b and 4.6 along c). The plasmon is given for light polarised along a, where the crystal conducts best. That polarisation's ε₁ first rises through zero at 1.86 eV, but with an ε₂ of 11 that is too damped to count as a plasmon. The lowest zero that is sharp, or has little loss, is the plasmon at 15.32 eV.", "For light polarised along a, the ε₂ of the transitions between bands is already over 1 at 0.3 eV, the lowest energy that is looked at, so no onset is given. A clear window, in which it stays under 1 just above the plasmon, is looked for only where the plasmon lies under 5 eV.", "At 633 nm, by axis, ε is 2.0 + 12i along a, 0.29 + 17i along b and −6.8 + 21i along c. Depending on the polarisation, it reflects 43% along a, 50% along b and 61% along c, a contrast of 19 points by the unrounded values.", "The absorption of a small sphere of it in water has no strong, clear peak between 0.5 and 5 eV, but rises to 63 μm² per μm³ by 5 eV. The sphere's plasmon needs ε₁ near −3.5 and a small ε₂.", "From 4.76 eV to 5.64 eV, ε₁ is negative for one polarisation and positive for another, and that is the widest of several such stretches. But to count as hyperbolic it has to be larger in size than ε₂ in both, and no such range is 0.05 eV wide. Within that stretch it comes nearest at 5.26 eV, where ε is −1.3 + 6.0i along a, −1.2 + 9.2i along b and 1.6 + 7.6i along c."]}, "run_times": {"this_property": ["r²SCAN single point with independent-particle optics (6 atoms, 672 k-points, 48 empty bands, k·p interpolation between the k-points): 33 min on 4 vCPUs (AMD EPYC)."]}}